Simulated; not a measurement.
{"step": "SiHCl3* → SiHCl2* + Cl*", "covered_by": "Cl*, 10 in the cell, or 6.3 a nm²", "face": "PtSi(011)", "about": "Part of a network of reactions for the thermal atomic layer deposition of PtSi on itself. The slab was cut from the crystal at rev-vdW-DF2's lattice (a = 5.657, b = 3.626, c = 5.967 Å), and is 8.2 Å thick, with its lowest 50% of atoms held and Si outermost. In rev-vdW-DF2 it had the lowest surface energy of 37 endings of 9 low-index faces that aren't polar, each in its smallest cell, at chemical potentials midway between those of the film's equilibria with its two neighbouring solids. In rev-vdW-DF2's tests of this slab with Cl, CO and an adatom, a finer k-mesh than the energies' moved an energy of adsorption by up to 0.02 eV (1.4%), and more held layers by 0.11 eV (9.7%), where the percentages are of those energies' mean size.", "method": "Plane-wave PAW DFT in our DFT code. rev-vdW-DF2 made the structures and vibrations, from starts that learned potentials proposed, and r²SCAN+rVV10, optB88-vdW and RPBE are single points on those structures. optB88-vdW is close kin to rev-vdW-DF2, so their agreement shows little. RPBE has no dispersion, so it binds large fragments too weakly, to the slab and to each other. A star marks what is adsorbed. Energies are electronic, with no zero-point energy unless they say so. PET-MAD ran with D3 dispersion. The slab is Pt48Si48, with its lowest 48 atoms held, in a cell of 1.58 nm² by 27.5 Å, with a dipole correction. Its k-mesh is 2×2 shifted for structures and 2×2 shifted for energies, which are extrapolated from a Gaussian smearing of 0.2 eV. Each energy had a search for lower electronic states. rev-vdW-DF2's also tested for a magnet, and the other methods have spin only where it found one. In a bond or a structure the slab's atoms are marked (s) and the layer's (l), and z is from the slab's highest atom under the layer alone. Atoms count as bonded within 1.22 times the sum of their covalent radii plus 0.1 Å, and hollows of different stacking aren't told apart. Wavenumbers are with the slab held still, so by the reduced mass the stretch of a bond to one of its atoms is too low, by up to about half where that atom is much the lighter. The layer is held still too, so the stretch of a heavy atom's bond to one of its light atoms can be several times too low. The layer's copies are spectators, and whatever the equation names is added to them. Every structure has that same count, which stay whole on the slab but are arranged anew, and its energy is taken against the layer alone, as its own search arranged it, which needn't be the lowest way. What is added can squeeze the spectators into the rest of a small cell, which can cost more than on a wide face at this coverage. Only a metal atom that is added, bare or in a complex, may bond to spectators, and not if one of its ligands is their like. Any other bond to one counts as another species, and so as another step. Whether such a layer would form, or last at a process's temperature, isn't tested here. Each reactant and product is at its lowest found, in a cell of its own with the whole layer. But SiHCl3* was sought by landing the free molecule, so a lower form may lie behind a barrier. A path may pass through such a form, and the values still count from the given one.", "the_layer_alone_in_rev-vdW-DF2": {"copies_by_their_bonds": {"Cl to 1 Si": 8, "Cl to 1 Pt and 1 Si": 2}}, "search": "The learned potential PET-MAD began 18 scans and 40 guesses with the bonds half made, tried tops in 112 further arrangements of the spectators, and refined the lowest. DFT tried 3 of its lowest paths, and a lower one may exist. Moves between sites, of the spectators too, are taken to be faster than the step.", "known_errors": ["Against 15 barriers of small molecules on Ru, Rh, Ir and NiAl, derived from measurements (three are those of functionals that match molecular beams, one of them RPBE), the mean absolute error was 0.41 eV (46% of the mean size) in rev-vdW-DF2, 0.50 (55%) in r²SCAN+rVV10, 0.35 (39%) in optB88-vdW and 0.16 (18%) in RPBE. On average rev-vdW-DF2 put the 7 from the gas 0.56 eV (77%) too low, the 5 splittings on the surface 0.29 eV (31%) too low and the 3 recombinations 0.28 eV (22%) too high. In rev-vdW-DF2, 29 differences between them of over 0.2 eV (0.87 on average) were 58% off, and 86% had the right sign. So rev-vdW-DF2 missed our pass mark (0.2 eV and 25%, with differences under 50% off and 85% right in sign). RPBE met it. Trends between faces are barely tested. No measured case had a halogen, a precursor or a large ligand, or was on Mo or a silicide.", "That check is of clean faces. Among spectators only two values were checked, water's binding among O on Ru and CO's barrier to burning among O on Rh (with 0.44 of a layer, against the measured 0.5), and the mean absolute error was 0.18 eV (20% of the mean size) in rev-vdW-DF2, 0.33 (37%) in r²SCAN+rVV10, 0.18 (21%) in optB88-vdW and 0.27 (30%) in RPBE. These are too few for a pass.", "A lower arrangement may exist. A fragment that is no step's reactant has seldom had such a start.", "Of 161 random states and tops on covered faces, a search twice as long from another seed found one lower by over 0.1 eV for 29 (18%), by 1.12 eV at most, and only a higher one for 25. It found one for 1 of the 2 that had none.", "In 14 random cases with no spin in the narrower cells, VASP's r²SCAN+rVV10 gave the saddles' heights over their two ends within 0.008 eV of this program's on average (1.0% of their mean size), and 0.04 eV at worst."], "outcome": "The top is a saddle that was converged on DFT's forces, with a negative curvature along its mode. DFT relaxations from its two sides gave the structures before and after it. Those could stop at 0.05 eV/Å, so either may be a shelf and no true minimum.", "top_above_the_reactants_eV": {"covered": {"rev-vdW-DF2": 2.31, "r²SCAN+rVV10": 2.47, "optB88-vdW": 2.35, "RPBE": 3.36, "range": "1.05 eV, 40% of their mean size (0.16 eV without RPBE)"}, "clean": {"rev-vdW-DF2": 0.47, "r²SCAN+rVV10": 0.49, "optB88-vdW": 0.49, "RPBE": 0.69}}, "top_above_the_free_molecule_eV": {"covered": {"rev-vdW-DF2": 1.99, "r²SCAN+rVV10": 2.13, "optB88-vdW": 1.9, "RPBE": 3.59, "range": "1.69 eV, 70% of their mean size (0.23 eV without RPBE)", "signs": "agree"}, "clean": {"rev-vdW-DF2": 0.1, "r²SCAN+rVV10": 0.07, "optB88-vdW": 0.0, "RPBE": 0.92}}, "top_above_the_products_eV": {"covered": {"rev-vdW-DF2": 1.48, "r²SCAN+rVV10": 1.61, "optB88-vdW": 1.54, "RPBE": 1.17, "range": "0.44 eV, 30% of their mean size (0.13 eV without RPBE)"}, "clean": {"rev-vdW-DF2": 1.85, "r²SCAN+rVV10": 2.12, "optB88-vdW": 1.81, "RPBE": 1.98}}, "reaction_energy_eV": {"covered": {"rev-vdW-DF2": 0.82, "r²SCAN+rVV10": 0.86, "optB88-vdW": 0.81, "RPBE": 2.18, "range": "1.37 eV, 117% of their mean size (0.05 eV without RPBE)", "signs": "agree"}, "clean": {"rev-vdW-DF2": -1.38, "r²SCAN+rVV10": -1.63, "optB88-vdW": -1.32, "RPBE": -1.29}}, "rise_of_the_top_from_the_clean_face_eV": {"rev-vdW-DF2": 1.89, "r²SCAN+rVV10": 2.05, "optB88-vdW": 1.9, "RPBE": 2.67, "range": "0.78 eV, 37% of their mean size (0.16 eV without RPBE)", "signs": "agree"}, "rates": {"about": "By transition-state theory, at kT/h over the highest in free energy of the top and the two sides, with no tunnelling, diffusion or count of equivalent paths. Where two fragments meet, a constant is per site, and is to be multiplied by both coverages. The adsorbate's atoms vibrate harmonically on a rigid slab, with imaginary modes and those under 50 cm⁻¹ raised to that, which understates the entropy of what is loosely bound. They leave out the layer's own vibrations and the entropy of its arrangements.", "°C": [200, 300, 400], "forward": {"rev-vdW-DF2_zero_point_change_to_the_top_eV": -0.03, "rev-vdW-DF2_prefactor_over_the_top_at_300_°C_per_s": "3.7e+11", "log10_rate_constant_per_s": {"rev-vdW-DF2": [-12.7, -8.4, -5.5], "r²SCAN+rVV10": [-14.5, -9.9, -6.7], "optB88-vdW": [-13.2, -8.8, -5.8], "RPBE": [-23.9, -17.7, -13.3], "range": [11.2, 9.3, 7.8], "range_without_RPBE": [1.8, 1.5, 1.2]}}, "backward": {"rev-vdW-DF2_zero_point_change_to_the_top_eV": -0.03, "rev-vdW-DF2_prefactor_over_the_top_at_300_°C_per_s": "7.6e+12", "log10_rate_constant_per_s": {"rev-vdW-DF2": [-2.6, 0.1, 2.1], "r²SCAN+rVV10": [-3.9, -1.0, 1.1], "optB88-vdW": [-3.2, -0.4, 1.6], "RPBE": [0.7, 2.9, 4.4], "range": [4.6, 3.9, 3.3], "range_without_RPBE": [1.3, 1.1, 1.0]}}, "from_the_gas": {"about": "Of an ideal gas that is trapped at every collision, and then either leaves or takes this step, on 15 sites a nm². It assumes a free way to where the path begins, which may be a ready hole in the layer, so the real chance may be orders of magnitude lower.", "collisions_per_site_and_s_at_10_Pa": [6900.0, 6300.0, 5800.0], "log10_chance_per_collision_if_the_way_in_is_free": {"rev-vdW-DF2": [-26.0, -22.1, -19.4], "r²SCAN+rVV10": [-27.4, -23.3, -20.4], "optB88-vdW": [-25.0, -21.3, -18.7], "RPBE": [-43.0, -36.2, -31.3], "range": [18.0, 14.9, 12.6], "range_without_RPBE": [2.4, 2.0, 1.7]}}}, "in_rev-vdW-DF2": {"apart": {"SiHCl3*": "it lies clear of the slab", "Cl*": "Cl to 1 Si", "SiHCl2*": "Si to 1 Pt"}, "along_the_path": {"before": {"eV_against_the_top_on_the_structures_mesh": -0.85, "parting_Si2–Cl5_Å": 2.04, "bonded": "it lies clear of the slab"}, "top": {"eV_against_the_top_on_the_structures_mesh": 0.0, "parting_Si2–Cl5_Å": 2.31, "bonded": "Si to 1 Si; Cl to 1 Pt"}, "after": {"eV_against_the_top_on_the_structures_mesh": -0.36, "parting_Si2–Cl5_Å": 3.84, "bonded": "Si to 1 Si; Cl to 1 Pt"}}, "at_the_top": {"bonds_to_the_slab_Å": {"Si2–Si(s)": [2.54], "Cl5–Pt(s)": [2.64]}, "own_bonds_Å": {"Cl1–Si2": 2.09, "Si2–H3": 1.49, "Si2–Cl4": 2.1, "Si2–Cl5": 2.31}, "bader_charge_e": -0.14, "bader_charges_e": {"Cl1": -0.72, "Si2": 2.42, "H3": -0.58, "Cl4": -0.71, "Cl5": -0.54}, "work_function_eV": {"the_layer_alone": 5.53, "with_it": 5.94}, "wavenumbers_cm-1": "78i 26 52 87 101 133 175 186 233 247 437 491 633 824 2117", "to_the_nearest_spectators_Å": ["Si2–Cl(l) 3.10", "Cl5–Cl(l) 3.35", "H3–Cl(l) 3.42"], "structure_Å": "Cl1 0.00 0.00 2.62; Si2 -1.56 1.33 2.20; H3 -1.02 2.71 2.14; Cl4 -2.54 1.49 4.05; Cl5 -3.39 0.13 1.44; Si(s) -1.03 1.14 -0.28; Pt(s) -3.02 -0.11 -1.16; Cl(l) -3.59 3.46 1.22; Cl(l) -1.74 -2.78 1.51; Cl(l) -1.59 6.06 1.70"}}, "notes": ["On the clean face, the saddle's mode hardly changes the reacting Si–Cl distance, so it's mainly another motion, such as a turn, a slide or an approach to the slab.", "The two faces' tops are bound in unlike ways, so their difference includes a change of path.", "In RPBE the reactant lies above the free molecule at this structure, so barriers and rates from that state mean little there."], "notes_on_the_results": {"doubts": ["The top, with the layer, moves an atom of the slab by about 0.84 Å, so it doesn't simply lie on the face as that was cut."]}, "run_times": ["a search for a fragment's layers with the learned potential PET-MAD (120 atoms): 2,849 s on 16 vCPUs (AMD EPYC).", "anneals by molecular dynamics, and relaxations with a learned potential, and not DFT (106 atoms): 111 s on one shared H100.", "relaxations with a learned potential, and not DFT (106 atoms): 1 s on one shared H100.", "rev-vdW-DF2 relaxation of a slab in our DFT code, 5 runs (106 atoms): 118 to 556 s each on 16 vCPUs (AMD EPYC, Intel Xeon).", "rev-vdW-DF2 single point on a slab in our DFT code, with a search for lower electronic states, 4 runs (106 to 111 atoms): 56 to 606 s each on 16 vCPUs (AMD EPYC, Intel Xeon).", "a search for a fragment's poses with the learned potential PET-MAD (101 atoms): 455 s on 16 vCPUs (AMD EPYC).", "a search for a step's saddles with the learned potential PET-MAD, 2 runs (101 to 111 atoms): 1,702 to 1,997 s each on 16 vCPUs (AMD EPYC).", "a search for a fragment's poses among spectators with the learned potential PET-MAD (111 atoms): 642 s on 16 vCPUs (AMD EPYC).", "rev-vdW-DF2 search for a saddle and its ends in our DFT code, with the learned potential PET-MAD choosing the steps (111 atoms): 1,584 s on 16 vCPUs (Intel Xeon).", "r²SCAN+rVV10 single point on a slab in our DFT code, with a search for lower electronic states, 2 runs (106 to 111 atoms): 170 to 271 s each on 16 vCPUs (AMD EPYC).", "optB88-vdW single point on a slab in our DFT code, with a search for lower electronic states, 2 runs (106 to 111 atoms): 74 to 154 s each on 16 vCPUs (AMD EPYC, Intel Xeon).", "RPBE single point on a slab in our DFT code, with a search for lower electronic states, 2 runs (106 to 111 atoms): 32 to 40 s each on 16 vCPUs (AMD EPYC).", "rev-vdW-DF2 force constants of an adsorbate by finite differences in our DFT code (111 atoms): 1,359 s on 16 vCPUs (Intel Xeon)."]}